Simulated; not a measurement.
{"formula": "AlAs", "space_group": "P6_3mc", "property": "band gap under pressure", "method": {"name": "r²SCAN, from cells of slightly less and more volume with the shape and atoms relaxed, at 0 K", "program": "dft", "known_error": "In our tests of r²SCAN on nine mostly stiff crystals without moments, the gap's dE/d ln V was on average 1.0 eV from the measured one and its dE/dP 7 meV per GPa, though a soft crystal's error per GPa can be many times that."}, "notes": ["The remaining notes are on the crystal's structure and ground state.", "The gap in r²SCAN is typically 20 to 30% too narrow, by our tests."], "caution": "Some of these results are doubtful; see the notes after them.", "structure": {"cell": {"a": 4.007, "c": 6.586}, "sites": [["Al", "2b", "1/3", "2/3", 0], ["As", "2b", "1/3", "2/3", 0.3744]], "relaxed_in": "r²SCAN", "starting_structure": "a calculated one from the Alexandria database"}, "values": {"gap_slope_with_pressure_meV_per_GPa": null, "gap_slope_with_log_volume_eV": null, "least_direct_gap_slope_with_log_volume_eV": -3.76, "hydrostatic_bulk_modulus_GPa": 75.8}, "measured": ["Measured on AlAs (F-43m): bulk modulus 74 GPa (X-ray diffraction in a diamond anvil cell).", "Measured on AlAs (zincblende, F-43m): bulk modulus 77 GPa.", "Measured on AlAs (zincblende, F-43m): bulk modulus 74 GPa."], "ground_state": {"method": "r²SCAN", "program": "dft", "energy_above_hull_meV_per_atom": 6, "band_gap_eV": 2.13, "magnetic_order": "none"}, "notes_on_the_results": {"notes": ["With 2% less and more volume (steps of 0.02 in ln V), and the shape and atoms relaxed, the pressure changes by +1.58 and −1.45 GPa, which is a bulk modulus of 75.8 GPa. Each 1% of volume changes a by 0.34% and c by 0.32%.", "The r²SCAN gap changes by −1 meV when squeezed and by −17 meV when stretched. Those make no single slope. The squeezed side alone gives a dE/d ln V of 0.06 eV and the stretched side −0.86, and neither counts as a result.", "The least direct gap changes by +75 meV when squeezed and by −75 meV when stretched, so its dE/d ln V is −3.76 eV and its dE/dP is 49.6 meV per GPa.", "The remaining notes are on the crystal's structure and ground state.", "The crystal lies 6 meV per atom above another structure of this formula, a measured one (COD 1540257) in space group F-43m."]}, "run_times": {"this_property": ["r²SCAN relaxation in a fixed cell, 5 runs (4 atoms, 486 k-points): from 6 s (1 step) to 18 s (3 steps) on 4 vCPUs (AMD EPYC), summing to 61 s.", "r²SCAN single point with band energies, 3 runs (4 atoms, 144 k-points, bands at 50 k-points): 5 to 6 s each on 4 vCPUs (AMD EPYC), summing to 17 s.", "Together these used 5.2 vCPU-minutes."]}}